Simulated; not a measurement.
{"formula": "C15H11ClN2O3", "space_group": "P-1", "property": "orbital make-up of the electronic states", "method": {"name": "r²SCAN+rVV10, with Löwdin's projections of the states", "program": "our DFT code", "known_error": "In our tests on 61 crystals, our DFT code and VASP agreed within 0.05 eV on a centre and 1 point on a share nine times in ten, but another choice of orbitals often changes a share by 10 to 60% of itself, and typically moves a centre by 0.1 eV, or by 0.3 for an early metal's d and 0.7 for a metal's p."}, "notes": ["Our DFT code projects the states on free atoms' orbitals, made orthogonal by Löwdin's method, and our own script averages over energy, so counts and shares are approximate.", "A shell's centre is the mean energy of the middle 80% of its filled states, over all its element's atoms, and its marks are the means around their 10% and 90% points. Its count includes its share of the bonds, so a formally empty shell has one too.", "What a shell has below the lowest energy that is counted, as in the 2s bands of N, O and F, is left out, so its count can be short.", "Energies are from the valence-band top, and states are counted down to −12 eV. A shell may have gaps between its marks, so its centre is a mean and needn't be a level. Weight in a distant band can pull a mark far out, and the centre too.", "The shares of the highest filled and the lowest empty state are means over any states that are degenerate with them. Those within 0.3 eV can differ, since a flatter band nearby can outweigh that state.", "The rest of the states lies in shells that aren't named, such as most elements' outer s, or in no orbital, as between the atoms.", "The remaining notes are on the crystal's structure and ground state.", "In a crystal of molecules, the gap in r²SCAN+rVV10 was typically 35 to 45% narrower than by G₀W₀ in our tests."], "values": {"filled_shells": {"C 2p": {"electrons_per_atom": 2.6, "centre_eV": -4.82, "lower_mark_eV": -9.4, "upper_mark_eV": -1.1}, "H 1s": {"electrons_per_atom": 0.7, "centre_eV": -5.03, "lower_mark_eV": -9.2, "upper_mark_eV": -2.3}, "O 2p": {"electrons_per_atom": 4.4, "centre_eV": -3.76, "lower_mark_eV": -7.9, "upper_mark_eV": -1.0}, "N 2p": {"electrons_per_atom": 3.4, "centre_eV": -3.44, "lower_mark_eV": -4.4, "upper_mark_eV": -2.7}, "Cl 3p": {"electrons_per_atom": 5.1, "centre_eV": -2.67, "lower_mark_eV": -6.0, "upper_mark_eV": -0.8}}, "shares_within_0.3_eV_of_the_valence_band_top_percent": {"C 2p": 70, "Cl 3p": 24, "O 2p": 3, "H 1s": 1, "the rest": 1}, "shares_within_0.3_eV_of_the_conduction_band_bottom_percent": {"C 2p": 67, "O 2p": 16, "N 2p": 6, "H 1s": 5, "the rest": 6}, "shares_of_the_highest_filled_state_percent": {"C 2p": 73, "Cl 3p": 22, "O 2p": 2, "H 1s": 1, "the rest": 1}, "shares_of_the_lowest_empty_state_percent": {"C 2p": 66, "O 2p": 16, "N 2p": 6, "H 1s": 5, "the rest": 6}}, "structure": {"cell": {"a": 6.479, "b": 9.936, "c": 11.227, "alpha": 108.34, "beta": 100.65, "gamma": 93.14}, "sites": [["C", "2i", -0.0062, 0.0251, 0.2565], ["C", "2i", 0.0375, 0.1049, 0.1805], ["C", "2i", 0.0556, 0.692, 0.3017], ["C", "2i", 0.0798, 0.8499, 0.3705], ["C", "2i", 0.1221, 0.3747, 0.8089], ["C", "2i", 0.1365, 0.9376, 0.2912], ["C", "2i", 0.196, 0.6267, 0.3595], ["C", "2i", 0.2283, 0.0973, 0.1411], ["C", "2i", 0.2401, 0.4771, 0.3311], ["C", "2i", 0.2635, 0.5802, 0.986], ["C", "2i", 0.2836, 0.7026, 0.5948], ["C", "2i", 0.3273, 0.9308, 0.25], ["C", "2i", 0.3209, 0.741, 0.4822], ["C", "2i", 0.3747, 1.0113, 0.1753], ["C", "2i", 0.4497, 0.2549, 0.5147], ["H", "2i", 0.0747, 0.8277, 0.847], ["H", "2i", 0.0628, 0.1178, 0.595], ["H", "2i", 0.1533, 0.9693, 0.7103], ["H", "2i", 0.1289, 0.4071, 0.2472], ["H", "2i", 0.2101, 0.6818, 0.032], ["H", "2i", 0.2305, 0.4413, 0.4127], ["H", "2i", 0.3012, 0.5228, 0.0538], ["H", "2i", 0.4003, 0.5966, 0.9468], ["H", "2i", 0.4005, 0.4677, 0.3138], ["H", "2i", 0.4409, 0.8626, 0.2754], ["H", "2i", 0.5213, 1.0057, 0.1418], ["O", "2i", 0.0884, 0.5017, 0.8834], ["O", "2i", 0.2503, 0.8721, 0.4823], ["O", "2i", 0.2817, 0.3187, 0.8268], ["N", "2i", 0.2545, 0.6639, 0.6776], ["N", "2i", 0.2734, 0.2605, 0.5175], ["Cl", "2i", 0.284, 0.1959, 0.0454]], "relaxed_in": "r²SCAN+rVV10", "starting_structure": "a measured one from the Crystallography Open Database"}, "ground_state": {"method": "r²SCAN+rVV10", "program": "our DFT code", "energy_above_hull_meV_per_atom": 369, "magnetic_order": "none"}, "notes_on_the_results": {"notes": ["The remaining notes are on the crystal's structure and ground state.", "Its volume ends 6% smaller than in the measured structure from which it began. The calculation leaves out thermal and zero-point expansion."]}, "run_times": {"this_property": ["Our DFT code, r²SCAN+rVV10 single point with density of states (64 atoms, 36 k-points, 324-point k-mesh for the density of states): 4.1 min on 16 vCPUs (AMD EPYC)."]}}